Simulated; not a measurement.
{"compound": "Al6(C3H7N)6H6", "formula": "C18H48Al6N6", "g_per_mol": 510.5, "ligands_with_charges_guessed_from_their_bond_lengths": {"C3H7N": "CC(C)[N-2], bound by 1 N to 3 metal atoms", "H": "[H-], bound by 1 H"}, "crystal": "The start is a measured structure (at 150 K, Christina Y. Tang et al., 2007, doi:10.1021/ic7006827; COD 4308315). As it's used here, it's in P-1 and is made of molecules, with 4 C18H48Al6N6 in a primitive cell.", "method": "Plane-wave PAW DFT in VASP 6.6.1, at 520 eV, without spin–orbit coupling. rev-vdW-DF2 relaxed the crystal, with its cell and in its starting symmetry unless a mode at Γ proved clearly unstable, and the free molecule. r²SCAN-D4, r²SCAN+rVV10 and, in all but the dearest crystals, PBE0-D4 are single points on those structures. The compound is taken to stay this crystal and to evaporate whole: melting, other crystal forms, the loss of a ligand and decomposition weren't calculated, so a value doesn't show that it can be sublimed. Each molecule is in a cube that keeps it over 9 Å from its images, with a dipole correction. The crystal's k-mesh is 2×1×1 for its energies, in a primitive cell of 10.5×16.4×16.9 Å, and repeats over at least 10.5 Å for its relaxation. PBE0's exact exchange is cut off at 7 Å in both phases. No other size of molecule was tried in the vapour. Its vibrations weren't calculated, so it has no vapour pressure, and the crystal's stability is untested. The potential searched the monomer's shapes as a triplet, and DFT relaxed them in both spins.", "known_errors": ["In a check against measurements, rev-vdW-DF2 met our marks for enthalpies and temperatures, but missed our mark for changes between like compounds. They're mostly halides, carbonyls, cyclopentadienyls and β-diketonates, with no amide or alkoxide. Some vibrations, single points and gases' shapes were redone after its first scores.", "On 69 measured crystals the enthalpy's mean error was 13% in rev-vdW-DF2, 13% in r²SCAN-D4, 19% in r²SCAN+rVV10 and 11% in PBE0-D4, with biases of +8%, +3%, +17% and +3%. Part of that is the measurements', as two of one compound differ by 13% on average, in the 39 that have several. In rev-vdW-DF2 the change between 92 like pairs was off by 14 kJ/mol (81% of its mean size), with the right sign in 40 of the 53 changes of 10 kJ/mol or more.", "On 29, the kelvins at which a measured pressure is reached were off by 8%, 12%, 8% and 12%, in that order of methods, and the pressures by a mean 1.0, 1.6, 1.0 and 1.7 powers of ten. For the 16 metal-organics, hypothetical packings included, log10 of the calculated pressure over the measured one averaged +1.2, +1.9, +0.1 and +2.4, and 9 M(acac)3's entropies of sublimation were 12 to 20% too high, which r²SCAN+rVV10's high enthalpies offset.", "Hypothetical packings were off by 24% in 25 enthalpies and 15% in 6 temperatures, in rev-vdW-DF2. The worst temperature, ZrBr4's, was off by -44%.", "A second DFT program, our DFT code, repeated 44 early crystals' static energies on the same structures. It differed by a mean 1.5% in r²SCAN+rVV10, but was always lower in rev-vdW-DF2: by 4 to 7% for compounds with carbon, and by up to 18% for halides.", "In small crystals, 680 eV (six tested) or finer grids (five) moved the static energies by 0.6% at most. Another 3 Å on the least vacuum and the mesh's least repeat (eleven) moved them by up to 0.3%, or 2% in SbI3. A larger cell for the vibrations moved six crystals' entropies by up to 1.6%, and their lowest optical modes by up to 7%, but in 39 whose first cell had forces of over 0.04 eV/Å it moved the entropy by up to 6%, and in 17 of those a low mode by 10 to 58%. ", "For a random 30 early molecules of over 35 atoms, a longer search of the gas's shapes, from another seed, gained at most 0.6 kJ/mol (0.3% of the static energy). "], "spin": {"net_unpaired_electrons": "0", "about": "No other spin of the crystal's own molecule was calculated. The monomer's spin was chosen separately."}, "sublimation": [{"change": "Al6(C3H7N)6H6, crystal → Al6(C3H7N)6H6, gas", "static_energy_kJ_per_mol": {"rev-vdW-DF2": 150.0, "r²SCAN-D4": 129.1, "r²SCAN+rVV10": 147.8, "PBE0-D4": 126.2, "range": "23.8 kJ/mol, 17% of their mean size"}, "enthalpy_at_298_K_kJ_per_mol_guessed_as_2RT_less": {"rev-vdW-DF2": 145.0, "r²SCAN-D4": 124.1, "r²SCAN+rVV10": 142.8, "PBE0-D4": 121.3, "range": "23.7 kJ/mol, 18% of their mean size"}}, {"change": "1/6 Al6(C3H7N)6H6, crystal → AlC3H8N (the monomer), gas", "static_energy_kJ_per_mol": {"rev-vdW-DF2": 424.8, "r²SCAN-D4": 454.7, "r²SCAN+rVV10": 460.5, "PBE0-D4": 462.6, "range": "37.8 kJ/mol, 8% of their mean size"}, "enthalpy_at_298_K_kJ_per_mol_guessed_as_2RT_less": {"rev-vdW-DF2": 419.8, "r²SCAN-D4": 449.8, "r²SCAN+rVV10": 455.5, "PBE0-D4": 457.6, "range": "37.8 kJ/mol, 8% of their mean size"}}], "parts_of_the_first_static_energy_kJ_per_mol": {"parting_the_rigid_molecules_in_rev-vdW-DF2": 154.4, "their_relaxing_in_the_gas_in_rev-vdW-DF2": -4.4, "the_D4_term_of_r²SCAN-D4": 96.6, "the_D4_term_of_PBE0-D4": 147.8}, "in_rev-vdW-DF2": {"mean_bonds_Å": {"measured": {"Al–N": 1.919, "Al to Al (bridged, and perhaps no bond)": 2.695}, "relaxed_crystal": {"Al–N": 1.93, "Al to Al (bridged, and perhaps no bond)": 2.708}, "gas": {"Al–N": 1.931, "Al to Al (bridged, and perhaps no bond)": 2.71}}, "crystal": {"density_g_per_cm3": 1.173, "short_contacts_between_molecules_Å": {"H···H": 2.15, "C···H": 2.9, "C···C": 3.55}, "space_group": "P-1", "hall_symbol": "-P 1", "cell_Å_and_degrees": [10.49, 16.371, 16.895, 92.132, 93.871, 91.232], "fractional_sites": "Al 0.4652 0.1189 0.4537; Al 0.4281 0.9703 0.3796; Al 0.3294 0.0348 0.5567; Al 0.1919 0.4557 0.5236; Al 0.9865 0.3787 0.4446; Al 0.1051 0.5662 0.4180; Al 0.5639 0.6006 0.0809; Al 0.5604 0.4377 0.1057; Al 0.6795 0.5359 0.9556; Al 0.0635 0.9941 0.8797; Al 0.8280 0.9679 0.9305; Al 0.0271 0.1278 0.9754; N 0.3244 0.0367 0.4436; N 0.5714 0.0493 0.3950; N 0.4771 0.1117 0.5668; N 0.1180 0.4499 0.4127; N 0.0537 0.3892 0.5562; N 0.1698 0.5711 0.5300; N 0.6823 0.5111 0.0650; N 0.4380 0.5264 0.1155; N 0.5538 0.6215 0.9697; N 0.9185 0.0636 0.9013; N 0.9767 0.8995 0.9153; N 0.1696 0.0537 0.9592; C 0.1330 0.1258 0.4313; C 0.1102 0.9736 0.4043; C 0.7434 0.1459 0.3602; C 0.5453 0.1248 0.2676; C 0.6177 0.2298 0.6158; C 0.4217 0.1944 0.6872; C 0.1969 0.0493 0.4000; C 0.6384 0.0851 0.3277; C 0.4807 0.1954 0.6070; C 0.0919 0.4169 0.2673; C 0.2571 0.3440 0.3532; C 0.1372 0.3439 0.6888; C 0.0054 0.2460 0.5964; C 0.3061 0.6245 0.6482; C 0.4039 0.6031 0.5176; C 0.1859 0.4234 0.3407; C 0.1019 0.3178 0.6022; C 0.2826 0.6255 0.5581; C 0.8803 0.4307 0.0716; C 0.8921 0.5827 0.1061; C 0.3019 0.6295 0.1791; C 0.4719 0.5579 0.2623; C 0.4561 0.7586 0.9629; C 0.6334 0.7235 0.8749; C 0.8121 0.5035 0.1074; C 0.3754 0.5507 0.1902; C 0.5783 0.7105 0.9552; C 0.7345 0.1540 0.8730; C 0.9247 0.1617 0.7900; C 0.9158 0.8351 0.7799; C 0.1150 0.7933 0.8591; C 0.3779 0.0035 0.9166; C 0.2951 0.1371 0.8676; C 0.8417 0.1062 0.8375; C 0.9783 0.8231 0.8629; C 0.3006 0.0788 0.9363; H 0.0442 0.1377 0.3955; H 0.1967 0.1801 0.4295; H 0.1088 0.1187 0.4932; H 0.0172 0.9809 0.3710; H 0.1548 0.9187 0.3796; H 0.0913 0.9624 0.4666; H 0.7962 0.1716 0.3123; H 0.8129 0.1165 0.4014; H 0.7013 0.1971 0.3929; H 0.5969 0.1485 0.2181; H 0.4978 0.1769 0.2955; H 0.4714 0.0807 0.2422; H 0.6219 0.2926 0.6416; H 0.6778 0.1917 0.6552; H 0.6602 0.2307 0.5578; H 0.4226 0.2562 0.7153; H 0.4759 0.1547 0.7281; H 0.3219 0.1714 0.6807; H 0.2132 0.0578 0.3366; H 0.6850 0.0347 0.2958; H 0.4234 0.2367 0.5688; H 0.4462 0.2104 0.4264; H 0.3659 0.9489 0.2925; H 0.2031 0.0529 0.6013; H 0.1404 0.3994 0.2136; H 0.0163 0.3704 0.2750; H 0.0455 0.4758 0.2569; H 0.3111 0.3278 0.3013; H 0.1899 0.2929 0.3618; H 0.3254 0.3497 0.4057; H 0.1757 0.2926 0.7227; H 0.0518 0.3655 0.7174; H 0.2100 0.3939 0.6934; H 0.0467 0.1924 0.6253; H 0.9184 0.2622 0.6261; H 0.9776 0.2279 0.5340; H 0.3904 0.6627 0.6693; H 0.2235 0.6474 0.6788; H 0.3233 0.5615 0.6666; H 0.4784 0.6511 0.5306; H 0.4416 0.5450 0.5389; H 0.3861 0.5971 0.4526; H 0.2584 0.4714 0.3304; H 0.1901 0.2964 0.5759; H 0.2590 0.6889 0.5422; H 0.3276 0.4189 0.5494; H 0.9671 0.2911 0.4002; H 0.1821 0.6093 0.3521; H 0.9749 0.4222 0.1023; H 0.8231 0.3738 0.0750; H 0.8953 0.4403 0.0086; H 0.9859 0.5761 0.1386; H 0.9095 0.5985 0.0448; H 0.8438 0.6343 0.1341; H 0.2496 0.6454 0.2318; H 0.3684 0.6808 0.1694; H 0.2319 0.6235 0.1272; H 0.4239 0.5744 0.3165; H 0.5458 0.6055 0.2547; H 0.5196 0.4995 0.2717; H 0.4729 0.8243 0.9545; H 0.3816 0.7364 0.9173; H 0.4189 0.7516 0.0218; H 0.6535 0.7891 0.8674; H 0.7234 0.6905 0.8700; H 0.5651 0.7021 0.8255; H 0.7986 0.4910 0.1705; H 0.3050 0.5019 0.2018; H 0.6503 0.7348 0.0018; H 0.6038 0.6789 0.1367; H 0.6177 0.3903 0.1801; H 0.8113 0.5553 0.9176; H 0.6729 0.1814 0.8262; H 0.7747 0.2038 0.9138; H 0.6737 0.1140 0.9066; H 0.8656 0.1892 0.7420; H 0.0004 0.1271 0.7626; H 0.9697 0.2122 0.8280; H 0.9162 0.7779 0.7436; H 0.8157 0.8538 0.7827; H 0.9683 0.8823 0.7493; H 0.1178 0.7359 0.8231; H 0.1755 0.8394 0.8323; H 0.1578 0.7822 0.9192; H 0.4758 0.0203 0.9022; H 0.3320 0.9689 0.8646; H 0.3850 0.9623 0.9669; H 0.3919 0.1592 0.8565; H 0.2381 0.1911 0.8809; H 0.2529 0.1061 0.8126; H 0.7963 0.0591 0.7952; H 0.9226 0.7746 0.8903; H 0.3509 0.1117 0.9882; H 0.1128 0.9875 0.7923; H 0.6933 0.9490 0.8825; H 0.0415 0.2244 0.9659"}, "gas": {"Al6(C3H7N)6H6": {"search": "The learned potential OrbMol-v2 relaxed 48 shaken starts, with any groups turned, and no other isomer tried. DFT relaxed the shape that it has in the crystal's start, and the potential's lowest. The first ended lower, by 0.5 kJ/mol.", "ligand_atoms_at_bonding_distance": "Al has 1 H and 3 N (×6)", "dipole_D": 0.0, "structure_Å": "Al 0.249 -0.090 2.141; Al 2.147 -0.066 0.207; Al -0.453 2.023 0.597; Al 0.453 -2.023 -0.597; Al -2.147 0.066 -0.207; Al -0.249 0.090 -2.141; N 1.224 1.314 1.163; N 1.095 -1.459 1.118; N -1.429 0.565 1.488; N 1.429 -0.565 -1.488; N -1.095 1.459 -1.118; N -1.224 -1.314 -1.163; C 1.624 2.935 3.049; C 2.689 3.297 0.787; C 0.608 -3.441 2.551; C 2.765 -2.164 2.868; C -3.065 -0.553 3.003; C -3.437 1.847 2.308; C 3.065 0.553 -3.003; C 3.437 -1.847 -2.308; C -0.608 3.441 -2.551; C -2.765 2.164 -2.868; C -1.624 -2.935 -3.049; C -2.689 -3.297 -0.787; C 2.203 2.262 1.803; C 1.699 -2.617 1.866; C -2.397 0.769 2.623; C 2.397 -0.769 -2.623; C -1.699 2.617 -1.866; C -2.203 -2.262 -1.803; H 2.383 3.574 3.527; H 1.297 2.187 3.788; H 0.762 3.572 2.791; H 3.451 3.958 1.231; H 3.136 2.807 -0.093; H 1.850 3.927 0.446; H 1.036 -4.325 3.052; H -0.139 -3.793 1.821; H 0.089 -2.837 3.314; H 3.229 -3.037 3.353; H 2.324 -1.534 3.657; H 3.561 -1.592 2.367; H -3.730 -0.425 3.872; H -3.672 -0.934 2.165; H -2.313 -1.316 3.262; H -4.090 2.014 3.179; H -4.074 1.546 1.461; H -2.952 2.804 2.059; H 3.730 0.425 -3.872; H 3.672 0.934 -2.165; H 2.313 1.316 -3.262; H 4.090 -2.014 -3.179; H 4.074 -1.546 -1.461; H 2.952 -2.804 -2.059; H -1.036 4.325 -3.052; H 0.139 3.793 -1.821; H -0.089 2.837 -3.314; H -3.229 3.037 -3.353; H -2.324 1.534 -3.657; H -3.561 1.592 -2.367; H -2.383 -3.574 -3.527; H -1.297 -2.187 -3.788; H -0.762 -3.572 -2.791; H -3.451 -3.958 -1.231; H -3.136 -2.807 0.093; H -1.850 -3.927 -0.446; H 3.085 1.674 2.125; H 2.198 -3.276 1.128; H -1.820 1.114 3.505; H 1.820 -1.114 -3.505; H -2.198 3.276 -1.128; H -3.085 -1.674 -2.125; H 0.302 -0.189 3.732; H 3.731 0.020 0.364; H -0.773 3.554 0.908; H 0.773 -3.554 -0.908; H -3.731 -0.020 -0.364; H -0.302 0.189 -3.732"}, "AlC3H8N (the monomer)": {"search": "The learned potential OrbMol-v2 relaxed 32 shaken starts, with its groups turned and its ligands swung about the metal. DFT relaxed the shape that it has in the crystal's start, and the potential's lowest. They ended within 0.3 kJ/mol.", "net_unpaired_electrons": 0, "ligand_atoms_at_bonding_distance": "Al has 1 H and 1 N", "dipole_D": 2.04, "structure_Å": "Al -1.357 1.143 0.813; N -0.273 0.485 -0.249; C 0.183 -1.864 -0.797; C 1.998 -0.367 0.127; C 0.714 -0.424 -0.714; H -2.447 2.148 1.326; H 0.934 -2.543 -1.232; H -0.726 -1.901 -1.414; H -0.071 -2.221 0.215; H 2.781 -1.020 -0.291; H 1.778 -0.697 1.157; H 2.382 0.662 0.170; H 0.986 -0.115 -1.749"}}}, "run_times": ["r²SCAN single point on a molecule, to choose its spin, in VASP (78 atoms): 58 s on 32 vCPUs (AMD EPYC).", "rev-vdW-DF2 relaxation of a crystal and its cell in VASP (312 atoms): 1,506 s on 32 vCPUs (AMD EPYC).", "single points on a crystal, up to r²SCAN+rVV10, in VASP (312 atoms): 1,165 s on 32 vCPUs (AMD EPYC).", "single points on a crystal, up to PBE0, in VASP (312 atoms): 4,474 s on 32 vCPUs (AMD EPYC).", "rev-vdW-DF2 single point on a molecule in its crystal's shape, in VASP, 4 runs (78 atoms): 91 to 125 s each on 32 vCPUs (AMD EPYC, Intel Xeon).", "a search of a molecule's shapes, with the learned potential OrbMol-v2, 2 runs (13 to 78 atoms): 23 to 341 s each on 8 vCPUs (AMD EPYC).", "rev-vdW-DF2 relaxation of a molecule in VASP, 2 runs (78 atoms): 323 to 598 s each on 32 vCPUs (AMD EPYC).", "single points on a molecule, up to r²SCAN+rVV10, in VASP (78 atoms): 409 s on 32 vCPUs (Intel Xeon).", "single points on a molecule, up to PBE0, in VASP (78 atoms): 191 s on 32 vCPUs (AMD EPYC).", "r²SCAN single point on a molecule, to choose its spin, in VASP, 2 runs (13 atoms): 47 to 58 s each on 16 vCPUs (AMD EPYC).", "rev-vdW-DF2 relaxation of a molecule in VASP, 4 runs (13 atoms): 350 to 1,236 s each on 16 vCPUs (AMD EPYC).", "single points on a molecule, up to r²SCAN+rVV10, in VASP, 2 runs (13 atoms): 190 to 248 s each on 16 vCPUs (AMD EPYC).", "single points on a molecule, up to PBE0, in VASP (13 atoms): 86 s on 16 vCPUs (AMD EPYC)."]}